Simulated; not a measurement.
{"formula": "NaSn2SbBr8", "space_group": "P2/m", "property": "Mössbauer parameters", "of": {"nucleus": "121Sb"}, "method": {"name": "r²SCAN+rVV10", "program": "dft", "known_error": "In our tests its isomer shifts missed 16 measured ones by 0.5 mm/s on average, and its quadrupole couplings missed 83 measured ones of various elements, three of them Sb's, by 10% in the median."}, "notes": ["The parameters are for atoms at rest. Velocities are for the γ ray of 37.13 keV. The coupling is eQVzz, for the ground level's tabulated quadrupole moment Q of −543 mb (Stone, IAEA, INDC(NDS)-0833, 2021).", "The isomer shift is against InSb, from the density at the nucleus by a straight line that is fitted to the measured shifts of 16 sites. In our tests that line put InSb itself at +0.47 mm/s, and not at zero. How well it ranks similar crystals hasn't been tested.", "Spin–orbit coupling is left out, which can move the gradients at and beside Sn and Sb. In our tests it moved some heavy elements' by next to nothing, and Bi's in Bi₂Se₃ by over half.", "The remaining notes are on the crystal's structure and ground state.", "The gap of a halide in r²SCAN+rVV10 is typically 25 to 35% too narrow, by our tests.", "With spin–orbit coupling a gap in r²SCAN+rVV10 is usually too narrow, so it needn't be nearer the real one than the gap without."], "values": {"sites": {"Sb": {"isomer_shift_mm_per_s": -9.47, "quadrupole_coupling_mm_per_s": -1.21, "Vzz_1e21_V_per_m2": 2.76, "asymmetry": 0.59, "Vzz_axis": "at 84° to its shortest bond (to Br)"}}}, "structure": {"cell": {"a": 6.662, "b": 8.427, "c": 7.078, "beta": 91.3}, "sites": [["Na", "1a", 0, 0, 0], ["Sn", "2l", 0.5, 0.2473, 0.5], ["Sb", "1b", 0, 0.5, 0], ["Br", "2m", 0.2583, 0, 0.6504], ["Br", "2n", 0.2246, 0.5, 0.6707], ["Br", "4o", 0.2478, 0.2572, 0.1478]], "relaxed_in": "r²SCAN+rVV10", "starting_structure": "a calculated one from the Alexandria database"}, "ground_state": {"method": "r²SCAN+rVV10", "program": "dft", "energy_above_hull_meV_per_atom": 42, "magnetic_order": "none"}, "notes_on_the_results": {"notes": ["By Löwdin's projections, Sb's valence shell holds 1.96 s and 2.12 p electrons, of which the p orbital along the axis of Vzz holds 0.69 electrons, and the two across it 0.72 each on average. These counts move charge from anions to cations, so they compare only between sites with like neighbours, and to about 0.03 electron. In our tests an imbalance of under 0.2 electron followed the gradient poorly. In a few test crystals an s electron was worth about −19 mm/s of shift, and a p electron +1."]}, "run_times": {"this_property": ["r²SCAN+rVV10 single point with electric field gradients (12 atoms, 96 k-points): 8 s on 16 vCPUs (Intel Xeon).", "r²SCAN+rVV10 single point (12 atoms, 96 k-points): 18 s on 16 vCPUs (Intel Xeon).", "Together these used 6.9 vCPU-minutes."]}}